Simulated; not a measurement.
{"material": "amorphous Y₀.₇La₀.₃O₁.₅ on 4H-SiC", "family": "amorphous insulators on GaN and silicon carbide", "design": {"channel": "4H-SiC", "host": "Y", "guest": "La", "share": 0.3, "nitrogen": 0}, "what": "one periodic stack of amorphous Y₀.₇La₀.₃O₁.₅ and 4H-SiC(0001), with two interfaces", "formula": "La11Y25C120H24O66Si120", "method": "Quenched from the melt with the learned potential PET-MAD, and partly relaxed in r²SCAN with the channel's inner planes held. The barriers use this stack's line-up, HSE06 edges for the channel, and dielectric-dependent PBE0 edges for the vibrating glass. The channel is two mirrored halves, whose backs are capped with hydrogen and face each other across a gap.", "check_against_measurements": {"summary": "Barriers for holes were compared with 18 photoemission values from three groups, mostly of simple oxides on GaN. A change of insulator within one group's values was 0.63 eV off, against 1.03 eV for predicting no change, but among the metal oxides alone it was hardly better than predicting no change. Barriers for electrons failed the same check (1.6 eV off, no better than no change), and oxynitrides, the interface's own dipole and the other properties are unchecked.", "properties": {"barrier for holes": {"bar": "missed, with an error in a change of 0.63 eV, where 0.5 was allowed and predicting no change gives 1.03", "least_change_taken_as_resolved": "0.65 eV"}}, "failed": {"barrier for electrons": "an error in a change of 1.63 eV, against a bar of 0.50 and 1.60 for predicting no change"}}, "known_limit": "Against 12 measured cases on GaN and SiC, ten of this method's conduction edges were within about 0.8 eV, as often high as low. MgO's was about 3 eV too low, and that of an oxide of Al and Ti 1.5 eV too high. So a change in the barrier for electrons between insulators was no better than predicting none.", "caveats": ["By our own rule, a cell is partly crystallised if its cations' strongest Bragg peak is over half a perfect crystal's. Glassy ones have 0.15 to 0.4 of it, and some lie between.", "The hybrid's gaps of these glasses can miss those of real films by about 2 eV either way. Silica's is 9.9 eV against a measured 8.9 (Afanas'ev and Stesmans, 2000), and MgO's barriers on GaN are 2.3 eV for holes and 0.1 for electrons, against a measured 1.2 and 2.8 (Supardan and colleagues, 2019)."], "caution": "Some of these results are doubtful; see the notes after them.", "quench_ps": 13.8, "partly_crystallised": false, "strongest_bragg_peak_of_the_cations": 0.433, "barriers_ev": {"electrons": -0.089, "holes": 2.377}, "r2scan_gap_at_one_k_point_ev": 1.646, "largest_force_left_ev_angstrom": 0.071, "structure_from_learned_potential": {"lattice_angstrom": [[9.228, 5.328, 0.0], [-9.228, 5.328, 0.0], [0.0, 0.0, 45.715]], "sites_fractional": [["Si", 0.0084, 0.4982, 0.5984], ["Si", 0.1678, 0.8306, 0.598], ["Si", 0.0034, 0.9976, 0.6007], ["Si", 0.1636, 0.3287, 0.6005], ["Si", 0.3357, 0.6674, 0.5908], ["Si", 0.333, 0.1631, 0.6], ["Si", 0.5039, 0.4998, 0.602], ["Si", 0.6714, 0.8332, 0.6004], ["Si", 0.4981, 0.002, 0.5992], ["Si", 0.6692, 0.3325, 0.6013], ["Si", 0.8376, 0.6657, 0.6013], ["Si", 0.8311, 0.1638, 0.6005], ["C", 0.1696, 0.6662, 0.5835], ["C", 0.3325, 0.9988, 0.5848], ["C", 0.1679, 0.1657, 0.5862], ["C", 0.3349, 0.4981, 0.5872], ["C", 0.5041, 0.8349, 0.5859], ["C", 0.5013, 0.3334, 0.5871], ["C", 0.6684, 0.665, 0.587], ["C", 0.8354, 0.9986, 0.5865], ["C", 0.6666, 0.1664, 0.586], ["C", 0.8378, 0.4992, 0.5869], ["C", 0.0005, 0.8311, 0.5857], ["C", 0.9997, 0.3287, 0.5854], ["Si", 0.1663, 0.6667, 0.5427], ["Si", 0.3331, 0.0007, 0.5441], ["Si", 0.1662, 0.166, 0.5449], ["Si", 0.3336, 0.4986, 0.5441], ["Si", 0.5016, 0.8346, 0.5437], ["Si", 0.5005, 0.3335, 0.5452], ["Si", 0.6675, 0.6662, 0.5451], ["Si", 0.8341, 0.9998, 0.545], ["Si", 0.6667, 0.1674, 0.5448], ["Si", 0.8335, 0.4995, 0.5451], ["Si", 0.9994, 0.8331, 0.5446], ["Si", 0.999, 0.3314, 0.5445], ["C", 0.1667, 0.5, 0.5307], ["C", 0.3333, 0.8333, 0.5307], ["C", 0.1667, 1.0, 0.5307], ["C", 0.3333, 0.3333, 0.5307], ["C", 0.5, 0.6667, 0.5307], ["C", 0.5, 0.1667, 0.5307], ["C", 0.6667, 0.5, 0.5307], ["C", 0.8333, 0.8333, 0.5307], ["C", 0.6667, 1.0, 0.5307], ["C", 0.8333, 0.3333, 0.5307], ["C", 0.0, 0.6667, 0.5307], ["C", 0.0, 0.1667, 0.5307], ["Si", 0.1667, 0.5, 0.4893], ["Si", 0.3333, 0.8333, 0.4893], ["Si", 0.1667, 1.0, 0.4893], ["Si", 0.3333, 0.3333, 0.4893], ["Si", 0.5, 0.6667, 0.4893], ["Si", 0.5, 0.1667, 0.4893], ["Si", 0.6667, 0.5, 0.4893], ["Si", 0.8333, 0.8333, 0.4893], ["Si", 0.6667, 1.0, 0.4893], ["Si", 0.8333, 0.3333, 0.4893], ["Si", 0.0, 0.6667, 0.4893], ["Si", 0.0, 0.1667, 0.4893], ["C", 0.1667, 0.6667, 0.4755], ["C", 0.3333, 0.0, 0.4755], ["C", 0.1667, 0.1667, 0.4755], ["C", 0.3333, 0.5, 0.4755], ["C", 0.5, 0.8333, 0.4755], ["C", 0.5, 0.3333, 0.4755], ["C", 0.6667, 0.6667, 0.4755], ["C", 0.8333, 0.0, 0.4755], ["C", 0.6667, 0.1667, 0.4755], ["C", 0.8333, 0.5, 0.4755], ["C", 0.0, 0.8333, 0.4755], ["C", 0.0, 0.3333, 0.4755], ["Si", 0.1667, 0.6667, 0.4342], ["Si", 0.3333, 0.0, 0.4342], ["Si", 0.1667, 0.1667, 0.4342], ["Si", 0.3333, 0.5, 0.4342], ["Si", 0.5, 0.8333, 0.4342], ["Si", 0.5, 0.3333, 0.4342], ["Si", 0.6667, 0.6667, 0.4342], ["Si", 0.8333, 0.0, 0.4342], ["Si", 0.6667, 0.1667, 0.4342], ["Si", 0.8333, 0.5, 0.4342], ["Si", 0.0, 0.8333, 0.4342], ["Si", 0.0, 0.3333, 0.4342], ["C", 1.0, 0.5, 0.4206], ["C", 0.1667, 0.8333, 0.4206], ["C", 0.0, 0.0, 0.4206], ["C", 0.1667, 0.3333, 0.4206], ["C", 0.3333, 0.6667, 0.4206], ["C", 0.3333, 0.1667, 0.4206], ["C", 0.5, 0.5, 0.4206], ["C", 0.6667, 0.8333, 0.4206], ["C", 0.5, 1.0, 0.4206], ["C", 0.6667, 0.3333, 0.4206], ["C", 0.8333, 0.6667, 0.4206], ["C", 0.8333, 0.1667, 0.4206], ["Si", 1.0, 0.5, 0.3792], ["Si", 0.1667, 0.8333, 0.3792], ["Si", 0.0, 0.0, 0.3792], ["Si", 0.1667, 0.3333, 0.3792], ["Si", 0.3333, 0.6667, 0.3792], ["Si", 0.3333, 0.1667, 0.3792], ["Si", 0.5, 0.5, 0.3792], ["Si", 0.6667, 0.8333, 0.3792], ["Si", 0.5, 1.0, 0.3792], ["Si", 0.6667, 0.3333, 0.3792], ["Si", 0.8333, 0.6667, 0.3792], ["Si", 0.8333, 0.1667, 0.3792], ["C", 0.1667, 0.6667, 0.3654], ["C", 0.3333, 0.0, 0.3654], ["C", 0.1667, 0.1667, 0.3654], ["C", 0.3333, 0.5, 0.3654], ["C", 0.5, 0.8333, 0.3654], ["C", 0.5, 0.3333, 0.3654], ["C", 0.6667, 0.6667, 0.3654], ["C", 0.8333, 0.0, 0.3654], ["C", 0.6667, 0.1667, 0.3654], ["C", 0.8333, 0.5, 0.3654], ["C", 0.0, 0.8333, 0.3654], ["C", 0.0, 0.3333, 0.3654], ["H", 0.1667, 0.6667, 0.3419], ["H", 0.3333, 0.0, 0.3419], ["H", 0.1667, 0.1667, 0.3419], ["H", 0.3333, 0.5, 0.3419], ["H", 0.5, 0.8333, 0.3419], ["H", 0.5, 0.3333, 0.3419], ["H", 0.6667, 0.6667, 0.3419], ["H", 0.8333, 0.0, 0.3419], ["H", 0.6667, 0.1667, 0.3419], ["H", 0.8333, 0.5, 0.3419], ["H", 0.0, 0.8333, 0.3419], ["H", 0.0, 0.3333, 0.3419], ["Si", 0.9917, 0.4989, 0.0008], ["Si", 0.1647, 0.832, 0.9993], ["Si", 0.0069, 0.0089, 0.0002], ["Si", 0.1639, 0.3411, 0.0021], ["Si", 0.331, 0.6695, 0.9999], ["Si", 0.3368, 0.1691, 0.9998], ["Si", 0.4993, 0.5029, 0.9991], ["Si", 0.6707, 0.8385, 0.9993], ["Si", 0.5031, 0.0022, 0.9976], ["Si", 0.6667, 0.3318, 0.9997], ["Si", 0.8367, 0.6746, 0.9996], ["Si", 0.8359, 0.1677, 0.9999], ["C", 0.1638, 0.6658, 0.0136], ["C", 0.3347, 0.0006, 0.0126], ["C", 0.1718, 0.1745, 0.0137], ["C", 0.335, 0.505, 0.0138], ["C", 0.5009, 0.8355, 0.0125], ["C", 0.5012, 0.3365, 0.013], ["C", 0.6666, 0.6695, 0.013], ["C", 0.8365, 0.0018, 0.0137], ["C", 0.6673, 0.1664, 0.0133], ["C", 0.829, 0.5032, 0.0139], ["C", 0.0026, 0.839, 0.0135], ["C", 0.9967, 0.3352, 0.015], ["Si", 0.1663, 0.6666, 0.055], ["Si", 0.334, 0.0, 0.0544], ["Si", 0.1677, 0.1677, 0.0552], ["Si", 0.3341, 0.5013, 0.0552], ["Si", 0.5003, 0.834, 0.0545], ["Si", 0.5004, 0.3341, 0.0548], ["Si", 0.6666, 0.6671, 0.0547], ["Si", 0.8338, 0.0, 0.055], ["Si", 0.6666, 0.1664, 0.0547], ["Si", 0.8323, 0.5006, 0.0551], ["Si", 0.0005, 0.8342, 0.0549], ["Si", 0.999, 0.3334, 0.0556], ["C", 0.1667, 0.5, 0.0687], ["C", 0.3333, 0.8333, 0.0687], ["C", 0.1667, 1.0, 0.0687], ["C", 0.3333, 0.3333, 0.0687], ["C", 0.5, 0.6667, 0.0687], ["C", 0.5, 0.1667, 0.0687], ["C", 0.6667, 0.5, 0.0687], ["C", 0.8333, 0.8333, 0.0687], ["C", 0.6667, 1.0, 0.0687], ["C", 0.8333, 0.3333, 0.0687], ["C", 0.0, 0.6667, 0.0687], ["C", 0.0, 0.1667, 0.0687], ["Si", 0.1667, 0.5, 0.1102], ["Si", 0.3333, 0.8333, 0.1102], ["Si", 0.1667, 1.0, 0.1102], ["Si", 0.3333, 0.3333, 0.1102], ["Si", 0.5, 0.6667, 0.1102], ["Si", 0.5, 0.1667, 0.1102], ["Si", 0.6667, 0.5, 0.1102], ["Si", 0.8333, 0.8333, 0.1102], ["Si", 0.6667, 1.0, 0.1102], ["Si", 0.8333, 0.3333, 0.1102], ["Si", 0.0, 0.6667, 0.1102], ["Si", 0.0, 0.1667, 0.1102], ["C", 0.1667, 0.6667, 0.124], ["C", 0.3333, 0.0, 0.124], ["C", 0.1667, 0.1667, 0.124], ["C", 0.3333, 0.5, 0.124], ["C", 0.5, 0.8333, 0.124], ["C", 0.5, 0.3333, 0.124], ["C", 0.6667, 0.6667, 0.124], ["C", 0.8333, 0.0, 0.124], ["C", 0.6667, 0.1667, 0.124], ["C", 0.8333, 0.5, 0.124], ["C", 0.0, 0.8333, 0.124], ["C", 0.0, 0.3333, 0.124], ["Si", 0.1667, 0.6667, 0.1652], ["Si", 0.3333, 0.0, 0.1652], ["Si", 0.1667, 0.1667, 0.1652], ["Si", 0.3333, 0.5, 0.1652], ["Si", 0.5, 0.8333, 0.1652], ["Si", 0.5, 0.3333, 0.1652], ["Si", 0.6667, 0.6667, 0.1652], ["Si", 0.8333, 0.0, 0.1652], ["Si", 0.6667, 0.1667, 0.1652], ["Si", 0.8333, 0.5, 0.1652], ["Si", 0.0, 0.8333, 0.1652], ["Si", 0.0, 0.3333, 0.1652], ["C", 1.0, 0.5, 0.1789], ["C", 0.1667, 0.8333, 0.1789], ["C", 0.0, 0.0, 0.1789], ["C", 0.1667, 0.3333, 0.1789], ["C", 0.3333, 0.6667, 0.1789], ["C", 0.3333, 0.1667, 0.1789], ["C", 0.5, 0.5, 0.1789], ["C", 0.6667, 0.8333, 0.1789], ["C", 0.5, 1.0, 0.1789], ["C", 0.6667, 0.3333, 0.1789], ["C", 0.8333, 0.6667, 0.1789], ["C", 0.8333, 0.1667, 0.1789], ["Si", 1.0, 0.5, 0.2203], ["Si", 0.1667, 0.8333, 0.2203], ["Si", 0.0, 0.0, 0.2203], ["Si", 0.1667, 0.3333, 0.2203], ["Si", 0.3333, 0.6667, 0.2203], ["Si", 0.3333, 0.1667, 0.2203], ["Si", 0.5, 0.5, 0.2203], ["Si", 0.6667, 0.8333, 0.2203], ["Si", 0.5, 1.0, 0.2203], ["Si", 0.6667, 0.3333, 0.2203], ["Si", 0.8333, 0.6667, 0.2203], ["Si", 0.8333, 0.1667, 0.2203], ["C", 0.1667, 0.6667, 0.2341], ["C", 0.3333, 0.0, 0.2341], ["C", 0.1667, 0.1667, 0.2341], ["C", 0.3333, 0.5, 0.2341], ["C", 0.5, 0.8333, 0.2341], ["C", 0.5, 0.3333, 0.2341], ["C", 0.6667, 0.6667, 0.2341], ["C", 0.8333, 0.0, 0.2341], ["C", 0.6667, 0.1667, 0.2341], ["C", 0.8333, 0.5, 0.2341], ["C", 0.0, 0.8333, 0.2341], ["C", 0.0, 0.3333, 0.2341], ["H", 0.1667, 0.6667, 0.2575], ["H", 0.3333, 0.0, 0.2575], ["H", 0.1667, 0.1667, 0.2575], ["H", 0.3333, 0.5, 0.2575], ["H", 0.5, 0.8333, 0.2575], ["H", 0.5, 0.3333, 0.2575], ["H", 0.6667, 0.6667, 0.2575], ["H", 0.8333, 0.0, 0.2575], ["H", 0.6667, 0.1667, 0.2575], ["H", 0.8333, 0.5, 0.2575], ["H", 0.0, 0.8333, 0.2575], ["H", 0.0, 0.3333, 0.2575], ["O", 0.526, 0.7801, 0.887], ["Y", 0.0259, 0.1465, 0.7908], ["Y", 0.2084, 0.2303, 0.9386], ["O", 0.3412, 0.1703, 0.9634], ["La", 0.896, 0.4908, 0.6676], ["La", 0.4111, 0.896, 0.8614], ["O", 0.9698, 0.4877, 0.9655], ["La", 0.1663, 0.598, 0.8038], ["O", 0.1595, 0.8224, 0.9638], ["O", 0.0717, 0.63, 0.7586], ["O", 0.5277, 0.1392, 0.7755], ["Y", 0.4861, 0.3105, 0.6667], ["O", 0.6773, 0.8442, 0.9629], ["O", 0.3325, 0.069, 0.8423], ["O", 0.0974, 0.4885, 0.8492], ["O", 0.8255, 0.1588, 0.6359], ["O", 0.3527, 0.8429, 0.8096], ["O", 0.6696, 0.6722, 0.9155], ["O", 0.4368, 0.4177, 0.746], ["O", 0.6698, 0.3364, 0.6371], ["Y", 0.6421, 0.4246, 0.7356], ["O", 0.4976, 0.5065, 0.9624], ["O", 0.519, 0.1036, 0.8945], ["Y", 0.1098, 0.9418, 0.8634], ["O", 0.259, 0.2044, 0.7861], ["O", 0.1645, 0.3309, 0.6359], ["O", 0.0228, 0.3757, 0.6886], ["Y", 0.5045, 0.7007, 0.9352], ["O", 0.7175, 0.73, 0.7261], ["La", 0.7362, 0.1952, 0.9268], ["O", 0.772, 0.391, 0.8386], ["O", 0.1556, 0.3567, 0.9665], ["La", 0.9696, 0.773, 0.7363], ["O", 0.505, 0.4411, 0.8434], ["O", 0.6636, 0.3223, 0.9638], ["O", 0.8356, 0.6637, 0.6371], ["O", 0.4814, 0.2227, 0.7124], ["O", 0.4956, 0.8532, 0.7467], ["Y", 0.564, 0.2839, 0.8616], ["Y", 0.8272, 0.975, 0.735], ["Y", 0.2595, 0.4809, 0.6746], ["O", 0.9992, 0.9608, 0.7036], ["O", 0.3327, 0.1525, 0.6357], ["Y", 0.9414, 0.5462, 0.8683], ["O", 0.0715, 0.7153, 0.6969], ["O", 0.9598, 0.4045, 0.9026], ["O", 0.0274, 0.0323, 0.9644], ["O", 0.0431, 0.1909, 0.7406], ["O", 0.5074, 0.0028, 0.9615], ["O", 0.2339, 0.4066, 0.9085], ["La", 0.9776, 0.1478, 0.6697], ["O", 0.1641, 0.8101, 0.6327], ["O", 0.6665, 0.8315, 0.6362], ["Y", 0.6882, 0.505, 0.9388], ["O", 0.6638, 0.7782, 0.827], ["Y", 0.0217, 0.3941, 0.7374], ["Y", 0.5579, 0.9139, 0.668], ["O", 0.4121, 0.6138, 0.7864], ["Y", 0.4471, 0.4329, 0.7956], ["Y", 0.2638, 0.7707, 0.7273], ["O", 0.7787, 0.3197, 0.7399], ["La", 0.3132, 0.9734, 0.9311], ["Y", 0.6837, 0.6807, 0.6688], ["La", 0.7591, 0.2593, 0.7965], ["Y", 0.5604, 0.8659, 0.7949], ["O", 0.2503, 0.5572, 0.7223], ["Y", 0.4763, 0.6372, 0.7354], ["O", 0.3241, 0.6658, 0.9633], ["O", 0.9396, 0.9048, 0.7766], ["La", 0.8324, 0.7112, 0.8094], ["O", 0.6408, 0.0417, 0.8331], ["O", 0.8647, 0.0956, 0.8977], ["O", 0.2261, 0.9564, 0.7464], ["O", 0.0133, 0.9968, 0.6363], ["O", 0.4875, 0.9942, 0.634], ["O", 0.1386, 0.0539, 0.9061], ["O", 0.4004, 0.9362, 0.6952], ["Y", 0.3149, 0.0233, 0.7928], ["O", 0.7077, 0.4515, 0.8932], ["Y", 0.7857, 0.9811, 0.856], ["Y", 0.2594, 0.1961, 0.7324], ["O", 0.2779, 0.2967, 0.6885], ["Y", 0.5711, 0.0878, 0.7296], ["Y", 0.1284, 0.5071, 0.9372], ["Y", 0.0652, 0.3059, 0.8754], ["O", 0.6865, 0.4973, 0.6898], ["O", 0.8422, 0.1631, 0.9647], ["O", 0.0076, 0.1216, 0.8404], ["O", 0.7734, 0.0496, 0.7763], ["O", 0.186, 0.8129, 0.8883], ["O", 0.8416, 0.6886, 0.9637], ["La", 0.8823, 0.8962, 0.9273], ["O", 0.0452, 0.5113, 0.6327], ["O", 0.5026, 0.5012, 0.6385], ["O", 0.4821, 0.6807, 0.6845], ["O", 0.0153, 0.3507, 0.7871], ["La", 0.1818, 0.944, 0.669], ["O", 0.6814, 0.508, 0.7822], ["Y", 0.6152, 0.6411, 0.8694], ["O", 0.7283, 0.0421, 0.7011], ["O", 0.0325, 0.729, 0.8321], ["O", 0.8604, 0.8141, 0.8686]]}, "structure_after_r2scan": {"lattice_angstrom": [[9.228, 5.328, 0.0], [-9.228, 5.328, 0.0], [0.0, 0.0, 45.715]], "sites_fractional": [["Si", 0.0085, 0.4979, 0.5986], ["Si", 0.1671, 0.8299, 0.5981], ["Si", 0.0026, 0.9972, 0.6007], ["Si", 0.1626, 0.3277, 0.6005], ["Si", 0.3344, 0.6665, 0.591], ["Si", 0.3319, 0.162, 0.6], ["Si", 0.5028, 0.499, 0.6017], ["Si", 0.6707, 0.833, 0.6003], ["Si", 0.4971, 0.0008, 0.5993], ["Si", 0.6679, 0.3312, 0.6013], ["Si", 0.8369, 0.6653, 0.6012], ["Si", 0.8305, 0.1635, 0.6005], ["C", 0.1687, 0.6657, 0.5835], ["C", 0.332, 0.9981, 0.5849], ["C", 0.1673, 0.1651, 0.5862], ["C", 0.3341, 0.4973, 0.5872], ["C", 0.5032, 0.8339, 0.5859], ["C", 0.5004, 0.3324, 0.5871], ["C", 0.6679, 0.6646, 0.587], ["C", 0.835, 0.9984, 0.5865], ["C", 0.6659, 0.1656, 0.5861], ["C", 0.837, 0.4985, 0.5871], ["C", 0.9999, 0.8307, 0.5858], ["C", 0.9991, 0.3284, 0.5855], ["Si", 0.1663, 0.6667, 0.5428], ["Si", 0.333, 0.0005, 0.5443], ["Si", 0.166, 0.1658, 0.545], ["Si", 0.3333, 0.4987, 0.544], ["Si", 0.5011, 0.8342, 0.5437], ["Si", 0.5005, 0.3333, 0.5453], ["Si", 0.6675, 0.6661, 0.5452], ["Si", 0.8342, 0.9997, 0.5451], ["Si", 0.6666, 0.1672, 0.5449], ["Si", 0.8336, 0.4992, 0.5453], ["Si", 0.9995, 0.8332, 0.5448], ["Si", 0.9988, 0.3312, 0.5446], ["C", 0.1667, 0.5, 0.5307], ["C", 0.3333, 0.8333, 0.5307], ["C", 0.1667, 1.0, 0.5307], ["C", 0.3333, 0.3333, 0.5307], ["C", 0.5, 0.6667, 0.5307], ["C", 0.5, 0.1667, 0.5307], ["C", 0.6667, 0.5, 0.5307], ["C", 0.8333, 0.8333, 0.5307], ["C", 0.6667, 1.0, 0.5307], ["C", 0.8333, 0.3333, 0.5307], ["C", 0.0, 0.6667, 0.5307], ["C", 0.0, 0.1667, 0.5307], ["Si", 0.1667, 0.5, 0.4893], ["Si", 0.3333, 0.8333, 0.4893], ["Si", 0.1667, 1.0, 0.4893], ["Si", 0.3333, 0.3333, 0.4893], ["Si", 0.5, 0.6667, 0.4893], ["Si", 0.5, 0.1667, 0.4893], ["Si", 0.6667, 0.5, 0.4893], ["Si", 0.8333, 0.8333, 0.4893], ["Si", 0.6667, 1.0, 0.4893], ["Si", 0.8333, 0.3333, 0.4893], ["Si", 0.0, 0.6667, 0.4893], ["Si", 0.0, 0.1667, 0.4893], ["C", 0.1667, 0.6667, 0.4755], ["C", 0.3333, 0.0, 0.4755], ["C", 0.1667, 0.1667, 0.4755], ["C", 0.3333, 0.5, 0.4755], ["C", 0.5, 0.8333, 0.4755], ["C", 0.5, 0.3333, 0.4755], ["C", 0.6667, 0.6667, 0.4755], ["C", 0.8333, 0.0, 0.4755], ["C", 0.6667, 0.1667, 0.4755], ["C", 0.8333, 0.5, 0.4755], ["C", 0.0, 0.8333, 0.4755], ["C", 0.0, 0.3333, 0.4755], ["Si", 0.1667, 0.6667, 0.4342], ["Si", 0.3333, 0.0, 0.4342], ["Si", 0.1667, 0.1667, 0.4342], ["Si", 0.3333, 0.5, 0.4342], ["Si", 0.5, 0.8333, 0.4342], ["Si", 0.5, 0.3333, 0.4342], ["Si", 0.6667, 0.6667, 0.4342], ["Si", 0.8333, 0.0, 0.4342], ["Si", 0.6667, 0.1667, 0.4342], ["Si", 0.8333, 0.5, 0.4342], ["Si", 0.0, 0.8333, 0.4342], ["Si", 0.0, 0.3333, 0.4342], ["C", 1.0, 0.5, 0.4206], ["C", 0.1667, 0.8333, 0.4206], ["C", 0.0, 0.0, 0.4206], ["C", 0.1667, 0.3333, 0.4206], ["C", 0.3333, 0.6667, 0.4206], ["C", 0.3333, 0.1667, 0.4206], ["C", 0.5, 0.5, 0.4206], ["C", 0.6667, 0.8333, 0.4206], ["C", 0.5, 1.0, 0.4206], ["C", 0.6667, 0.3333, 0.4206], ["C", 0.8333, 0.6667, 0.4206], ["C", 0.8333, 0.1667, 0.4206], ["Si", 1.0, 0.5, 0.3792], ["Si", 0.1667, 0.8333, 0.3792], ["Si", 0.0, 0.0, 0.3792], ["Si", 0.1667, 0.3333, 0.3792], ["Si", 0.3333, 0.6667, 0.3792], ["Si", 0.3333, 0.1667, 0.3792], ["Si", 0.5, 0.5, 0.3792], ["Si", 0.6667, 0.8333, 0.3792], ["Si", 0.5, 1.0, 0.3792], ["Si", 0.6667, 0.3333, 0.3792], ["Si", 0.8333, 0.6667, 0.3792], ["Si", 0.8333, 0.1667, 0.3792], ["C", 0.1667, 0.6667, 0.3654], ["C", 0.3333, 0.0, 0.3654], ["C", 0.1667, 0.1667, 0.3654], ["C", 0.3333, 0.5, 0.3654], ["C", 0.5, 0.8333, 0.3654], ["C", 0.5, 0.3333, 0.3654], ["C", 0.6667, 0.6667, 0.3654], ["C", 0.8333, 0.0, 0.3654], ["C", 0.6667, 0.1667, 0.3654], ["C", 0.8333, 0.5, 0.3654], ["C", 0.0, 0.8333, 0.3654], ["C", 0.0, 0.3333, 0.3654], ["H", 0.1667, 0.6667, 0.3419], ["H", 0.3333, 0.0, 0.3419], ["H", 0.1667, 0.1667, 0.3419], ["H", 0.3333, 0.5, 0.3419], ["H", 0.5, 0.8333, 0.3419], ["H", 0.5, 0.3333, 0.3419], ["H", 0.6667, 0.6667, 0.3419], ["H", 0.8333, 0.0, 0.3419], ["H", 0.6667, 0.1667, 0.3419], ["H", 0.8333, 0.5, 0.3419], ["H", 0.0, 0.8333, 0.3419], ["H", 0.0, 0.3333, 0.3419], ["Si", 0.9919, 0.4984, 0.0009], ["Si", 0.1627, 0.8307, 0.9997], ["Si", 0.0041, 0.0064, 0.0006], ["Si", 0.1628, 0.3394, 0.0021], ["Si", 0.3287, 0.6677, 0.9999], ["Si", 0.3356, 0.1684, 0.9996], ["Si", 0.4975, 0.5023, 0.9994], ["Si", 0.6696, 0.8375, 0.9997], ["Si", 0.5017, 0.0006, 0.9978], ["Si", 0.666, 0.3308, 0.9999], ["Si", 0.8349, 0.6722, 0.9996], ["Si", 0.8351, 0.1671, 0.0001], ["C", 0.1631, 0.6655, 0.0138], ["C", 0.3335, 0.9999, 0.0125], ["C", 0.1701, 0.1727, 0.0137], ["C", 0.3333, 0.5037, 0.0138], ["C", 0.4995, 0.834, 0.0124], ["C", 0.5003, 0.3355, 0.0129], ["C", 0.6657, 0.6686, 0.0131], ["C", 0.835, 0.0012, 0.0139], ["C", 0.6663, 0.1655, 0.0133], ["C", 0.8287, 0.5021, 0.0138], ["C", 0.0004, 0.837, 0.0136], ["C", 0.9962, 0.3344, 0.0151], ["Si", 0.166, 0.6662, 0.055], ["Si", 0.3336, 0.9999, 0.0544], ["Si", 0.1675, 0.1677, 0.0551], ["Si", 0.3337, 0.5009, 0.0551], ["Si", 0.4998, 0.8335, 0.0545], ["Si", 0.5001, 0.3338, 0.0547], ["Si", 0.6664, 0.6668, 0.0547], ["Si", 0.8334, 0.9998, 0.0551], ["Si", 0.6663, 0.1661, 0.0547], ["Si", 0.8321, 0.5003, 0.055], ["Si", 0.9998, 0.8337, 0.0549], ["Si", 0.9988, 0.3333, 0.0556], ["C", 0.1667, 0.5, 0.0687], ["C", 0.3333, 0.8333, 0.0687], ["C", 0.1667, 1.0, 0.0687], ["C", 0.3333, 0.3333, 0.0687], ["C", 0.5, 0.6667, 0.0687], ["C", 0.5, 0.1667, 0.0687], ["C", 0.6667, 0.5, 0.0687], ["C", 0.8333, 0.8333, 0.0687], ["C", 0.6667, 1.0, 0.0687], ["C", 0.8333, 0.3333, 0.0687], ["C", 0.0, 0.6667, 0.0687], ["C", 0.0, 0.1667, 0.0687], ["Si", 0.1667, 0.5, 0.1102], ["Si", 0.3333, 0.8333, 0.1102], ["Si", 0.1667, 1.0, 0.1102], ["Si", 0.3333, 0.3333, 0.1102], ["Si", 0.5, 0.6667, 0.1102], ["Si", 0.5, 0.1667, 0.1102], ["Si", 0.6667, 0.5, 0.1102], ["Si", 0.8333, 0.8333, 0.1102], ["Si", 0.6667, 1.0, 0.1102], ["Si", 0.8333, 0.3333, 0.1102], ["Si", 0.0, 0.6667, 0.1102], ["Si", 0.0, 0.1667, 0.1102], ["C", 0.1667, 0.6667, 0.124], ["C", 0.3333, 0.0, 0.124], ["C", 0.1667, 0.1667, 0.124], ["C", 0.3333, 0.5, 0.124], ["C", 0.5, 0.8333, 0.124], ["C", 0.5, 0.3333, 0.124], ["C", 0.6667, 0.6667, 0.124], ["C", 0.8333, 0.0, 0.124], ["C", 0.6667, 0.1667, 0.124], ["C", 0.8333, 0.5, 0.124], ["C", 0.0, 0.8333, 0.124], ["C", 0.0, 0.3333, 0.124], ["Si", 0.1667, 0.6667, 0.1652], ["Si", 0.3333, 0.0, 0.1652], ["Si", 0.1667, 0.1667, 0.1652], ["Si", 0.3333, 0.5, 0.1652], ["Si", 0.5, 0.8333, 0.1652], ["Si", 0.5, 0.3333, 0.1652], ["Si", 0.6667, 0.6667, 0.1652], ["Si", 0.8333, 0.0, 0.1652], ["Si", 0.6667, 0.1667, 0.1652], ["Si", 0.8333, 0.5, 0.1652], ["Si", 0.0, 0.8333, 0.1652], ["Si", 0.0, 0.3333, 0.1652], ["C", 1.0, 0.5, 0.1789], ["C", 0.1667, 0.8333, 0.1789], ["C", 0.0, 0.0, 0.1789], ["C", 0.1667, 0.3333, 0.1789], ["C", 0.3333, 0.6667, 0.1789], ["C", 0.3333, 0.1667, 0.1789], ["C", 0.5, 0.5, 0.1789], ["C", 0.6667, 0.8333, 0.1789], ["C", 0.5, 1.0, 0.1789], ["C", 0.6667, 0.3333, 0.1789], ["C", 0.8333, 0.6667, 0.1789], ["C", 0.8333, 0.1667, 0.1789], ["Si", 1.0, 0.5, 0.2203], ["Si", 0.1667, 0.8333, 0.2203], ["Si", 0.0, 0.0, 0.2203], ["Si", 0.1667, 0.3333, 0.2203], ["Si", 0.3333, 0.6667, 0.2203], ["Si", 0.3333, 0.1667, 0.2203], ["Si", 0.5, 0.5, 0.2203], ["Si", 0.6667, 0.8333, 0.2203], ["Si", 0.5, 1.0, 0.2203], ["Si", 0.6667, 0.3333, 0.2203], ["Si", 0.8333, 0.6667, 0.2203], ["Si", 0.8333, 0.1667, 0.2203], ["C", 0.1667, 0.6667, 0.2341], ["C", 0.3333, 0.0, 0.2341], ["C", 0.1667, 0.1667, 0.2341], ["C", 0.3333, 0.5, 0.2341], ["C", 0.5, 0.8333, 0.2341], ["C", 0.5, 0.3333, 0.2341], ["C", 0.6667, 0.6667, 0.2341], ["C", 0.8333, 0.0, 0.2341], ["C", 0.6667, 0.1667, 0.2341], ["C", 0.8333, 0.5, 0.2341], ["C", 0.0, 0.8333, 0.2341], ["C", 0.0, 0.3333, 0.2341], ["H", 0.1667, 0.6667, 0.2575], ["H", 0.3333, 0.0, 0.2575], ["H", 0.1667, 0.1667, 0.2575], ["H", 0.3333, 0.5, 0.2575], ["H", 0.5, 0.8333, 0.2575], ["H", 0.5, 0.3333, 0.2575], ["H", 0.6667, 0.6667, 0.2575], ["H", 0.8333, 0.0, 0.2575], ["H", 0.6667, 0.1667, 0.2575], ["H", 0.8333, 0.5, 0.2575], ["H", 0.0, 0.8333, 0.2575], ["H", 0.0, 0.3333, 0.2575], ["O", 0.5171, 0.7732, 0.887], ["Y", 0.0212, 0.1431, 0.791], ["Y", 0.1978, 0.2197, 0.9387], ["O", 0.3382, 0.1694, 0.9631], ["La", 0.8913, 0.489, 0.6669], ["La", 0.4067, 0.8921, 0.8616], ["O", 0.9729, 0.488, 0.9657], ["La", 0.1559, 0.5923, 0.8042], ["O", 0.1549, 0.82, 0.9642], ["O", 0.064, 0.6245, 0.7586], ["O", 0.5192, 0.1288, 0.7761], ["Y", 0.4818, 0.3106, 0.6665], ["O", 0.677, 0.8436, 0.9632], ["O", 0.3228, 0.0613, 0.8425], ["O", 0.0832, 0.4765, 0.8488], ["O", 0.8247, 0.1587, 0.636], ["O", 0.3437, 0.8362, 0.8098], ["O", 0.6628, 0.669, 0.9155], ["O", 0.4322, 0.4142, 0.7459], ["O", 0.6667, 0.3358, 0.6372], ["Y", 0.6376, 0.4221, 0.7357], ["O", 0.4957, 0.5082, 0.9627], ["O", 0.5112, 0.0976, 0.8947], ["Y", 0.1026, 0.9296, 0.8641], ["O", 0.254, 0.201, 0.7856], ["O", 0.1628, 0.3294, 0.6359], ["O", 0.0169, 0.3738, 0.6886], ["Y", 0.5031, 0.705, 0.9357], ["O", 0.7143, 0.7293, 0.7278], ["La", 0.7292, 0.1886, 0.9278], ["O", 0.7595, 0.378, 0.8388], ["O", 0.1554, 0.354, 0.9664], ["La", 0.9673, 0.7733, 0.7363], ["O", 0.4925, 0.4322, 0.8434], ["O", 0.663, 0.3215, 0.9638], ["O", 0.8337, 0.6622, 0.6372], ["O", 0.4759, 0.2205, 0.7123], ["O", 0.4894, 0.8491, 0.7468], ["Y", 0.5515, 0.2751, 0.8616], ["Y", 0.8231, 0.9735, 0.7352], ["Y", 0.2532, 0.4804, 0.6741], ["O", 0.0004, 0.9635, 0.7041], ["O", 0.3306, 0.1517, 0.6358], ["Y", 0.9279, 0.5334, 0.8681], ["O", 0.0657, 0.7124, 0.6969], ["O", 0.9497, 0.3968, 0.9028], ["O", 0.0218, 0.0264, 0.9647], ["O", 0.0379, 0.189, 0.7409], ["O", 0.5054, 0.9989, 0.9615], ["O", 0.222, 0.3918, 0.9079], ["La", 0.9759, 0.1471, 0.6695], ["O", 0.1636, 0.8088, 0.6329], ["O", 0.6648, 0.8313, 0.6363], ["Y", 0.6772, 0.4998, 0.939], ["O", 0.6528, 0.7689, 0.8272], ["Y", 0.0154, 0.3912, 0.7374], ["Y", 0.5558, 0.9129, 0.6679], ["O", 0.4044, 0.6089, 0.7861], ["Y", 0.4406, 0.4288, 0.7956], ["Y", 0.258, 0.7666, 0.7271], ["O", 0.7704, 0.3131, 0.74], ["La", 0.3071, 0.9663, 0.9318], ["Y", 0.6799, 0.6783, 0.6678], ["La", 0.752, 0.251, 0.7967], ["Y", 0.5515, 0.86, 0.7951], ["O", 0.245, 0.5538, 0.7221], ["Y", 0.4711, 0.6337, 0.7352], ["O", 0.3193, 0.6628, 0.9632], ["O", 0.944, 0.9045, 0.7779], ["La", 0.8251, 0.7075, 0.8093], ["O", 0.634, 0.0342, 0.8334], ["O", 0.8561, 0.0858, 0.8981], ["O", 0.2247, 0.9536, 0.746], ["O", 0.011, 0.9955, 0.6364], ["O", 0.4858, 0.9921, 0.6341], ["O", 0.1314, 0.0418, 0.9064], ["O", 0.3955, 0.9316, 0.6952], ["Y", 0.305, 0.0168, 0.793], ["O", 0.6929, 0.4469, 0.8926], ["Y", 0.7778, 0.9718, 0.8564], ["Y", 0.2533, 0.1926, 0.7323], ["O", 0.2723, 0.2959, 0.6886], ["Y", 0.5633, 0.0833, 0.7297], ["Y", 0.1249, 0.5011, 0.9369], ["Y", 0.0527, 0.2958, 0.8756], ["O", 0.6823, 0.4966, 0.69], ["O", 0.8418, 0.1626, 0.9647], ["O", 0.9961, 0.1156, 0.8401], ["O", 0.7691, 0.0414, 0.7771], ["O", 0.1832, 0.806, 0.8888], ["O", 0.8359, 0.6822, 0.9635], ["La", 0.8773, 0.889, 0.9281], ["O", 0.0462, 0.5117, 0.6331], ["O", 0.5016, 0.5007, 0.6383], ["O", 0.4786, 0.6783, 0.6843], ["O", 0.0077, 0.3464, 0.787], ["La", 0.1799, 0.9426, 0.6689], ["O", 0.6735, 0.5026, 0.7826], ["Y", 0.6059, 0.6316, 0.8698], ["O", 0.7239, 0.0382, 0.7013], ["O", 0.0215, 0.7166, 0.8324], ["O", 0.8528, 0.8053, 0.8685]]}, "definitions": "The barrier for holes is the channel's valence edge less the insulator's, and that for electrons is the insulator's conduction edge less the channel's. By our own rule, the glass's valence edge passes over one filled level for every 20 anions, which in oxides usually puts it 0.2 to 0.7 eV under the highest, and with nitrogen can put it further. Its conduction edge passes over up to as many empty levels that are spread over fewer than ten atoms.", "notes_on_the_results": {"caveats": ["Half or more of this design's stacks partly crystallised, so its mean barriers aren't those of a wholly amorphous insulator."]}, "run_times": ["r²SCAN and HSE06 on the channel's crystal (8 atoms): 8 s on 16 vCPUs (Intel Xeon).", "melt, quench and vibrations of the glass with PET-MAD, 6 runs (100 atoms): 832 to 2,597 s each on 4 vCPUs (AMD EPYC, Intel Xeon).", "r²SCAN relaxation of the glass in the DFT code, 6 runs (100 atoms): 227 to 1,230 s each on 16 vCPUs (AMD EPYC, Intel Xeon).", "levels of the glass in the DFT code, once with HSE06 and twice with dielectric-dependent PBE0, 6 runs (100 atoms): 257 to 432 s each on 16 vCPUs (AMD EPYC, Intel Xeon).", "melt and quench of the insulator on the channel with PET-MAD, 10 runs (270 atoms): 1,008 to 3,319 s each on 16 vCPUs (AMD EPYC).", "r²SCAN relaxation of the stack in the DFT code, 10 runs (366 atoms): 170 to 353 s each on 16 vCPUs (AMD EPYC, Intel Xeon)."]}